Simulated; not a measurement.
{"material": "amorphous SiO₂/largely crystalline HfO₂ with an oxide layer of 50% Dy and 50% Lu", "family": "dipole layers between amorphous silica and largely crystalline hafnia", "design": {"dopant": "Lu", "codopant": "Dy", "share": 50}, "added_cations_1e14_per_cm2": {"Dy": 3.63, "Lu": 3.63}, "method": "Learned potentials made this structure. NEP89 quenched the two films, and PET-MAD relaxed them, and then, with every mass set to 25 u, melted the middle of the stack at 5000 K, held it at 3200 K for 4.5 ps, cooled it to 1400 K in 9 ps and then to 100 K, and relaxed it. r²SCAN in our DFT code at 500 eV (PAW, Γ point, dipole correction) then relaxed it for up to 12 steps, towards 0.12 eV/Å. Atoms tagged 0 stayed where the potentials put them, and those tagged 2 moved as one body. The undoped stacks' and crystalline oxides' values were calculated beforehand in our DFT code, with the same PAW files. A threshold shift is the vacuum step of a blank, which is the same stack with a layer of HfO₂, less this stack's. The learned potential is poor for open 4f shells, so it melted Y in place of Dy, and only the DFT relaxation tells the two apart. There Dy is trivalent, with its 4f electrons held in the core, so their levels are left out of the gap.", "check_against_measurements": "This method missed its check: for six elements, differences between mean shifts were 0.32 V off, where 0.25 was allowed and predicting no change gives 0.44. That supports a large change's direction, and not its size. The other quantities are unchecked. Measured with Dy alone, in other stacks: about −0.25 V from a 1 nm cap, of which an unknown share reached the interface (Van Elshocht et al., Journal of Vacuum Science and Technology B 27, 209, 2009). No measured shift was compared for Lu.", "limits": "There is no silicon channel, gate metal or fixed charge, and the layer was put at the interface by hand. The potentials have no explicit long-range electrostatics. PET-MAD's energies favour large dipoles more than r²SCAN's do, so it probably exaggerates differences between layers. The slab's free faces can set its gap. The melt's height is fixed by an assumed volume for each oxide, which the added thickness mostly repeats.", "note": "This is one small glass. Its step scatters from glass to glass by 0.6 to 1.2 V, depending on the layer, so only the mean of many is a prediction. A state's shares are as our DFT code divides it among the atoms, and another division would give other shares.", "caution": "Some of these results are doubtful; see the notes after them.", "zero_of_the_shifts": "The blank only adds HfO₂ to HfO₂, which should shift nothing, yet its vacuum step lies 0.26 ± 0.05 V from that of the stack with no layer, for an unknown cause. So the zero of these shifts is unsure by about that much, and those from the blank were mostly more negative than the measured ones.", "threshold_shift_of_all_cells_V": {"mean": -0.386, "standard_error": 0.072, "cells": 128, "mean_from_the_stack_with_no_layer": -0.121}, "r2SCAN": {"vacuum_step_hafnia_less_silica_eV": -2.17, "slab_gap_eV": 3.886, "highest_filled_state_shares": {"O": 0.94, "Si": 0.03, "Hf": 0.0, "Dy": 0.01, "Lu": 0.01}, "lowest_empty_state_shares": {"O": 0.39, "Si": 0.0, "Hf": 0.61, "Dy": 0.0, "Lu": 0.0}, "threshold_shift_V": 0.167, "largest_force_left_eV_per_angstrom": 0.099, "dopants": {"Dy": {"effective_coordination_number": 5.41, "oxygen_bond_angstrom": 2.245, "share_of_its_oxygens_on_Si": 0.67, "share_of_its_oxygens_on_Hf": 0.48}, "Lu": {"effective_coordination_number": 4.97, "oxygen_bond_angstrom": 2.168, "share_of_its_oxygens_on_Si": 0.5, "share_of_its_oxygens_on_Hf": 0.64}}, "Si_O_Si_bridges": 39, "oxygens_on_one_Si": 18, "O_O_bonds": 0}, "structure_from_the_learned_potentials": {"cell_angstrom": [10.5, 10.5, 30.0], "elements": "O O Si O Si Si Si O O O O Si O O O O O O O Si O Si O Si O Si Si O O Si O Si O O O O O Si O O Si O Si Si O O Si O O O O Si Si O O O Si O Si O O O O O O O O Si O Si Si O Hf O O Hf O Hf O O Hf O Hf O O O O O Hf Hf O O Hf O O O O Hf O O Hf O O O O O O O Hf Hf O O O O Hf O Hf O Hf Hf O O Hf Hf Hf O O Hf O O Hf O Hf O O O O Hf O Hf O O O O Dy O Lu O Dy Lu O Lu O O Lu O Dy O O O O O Dy O", "tags": "01110001101101101001010101101101101111000100010111111011000110001001110122111111122221211221121121211211112212212122222112221121222221112211212111111111111111111111", "positions_angstrom": [[1.367, 3.552, 9.322], [2.724, 7.557, 13.281], [6.75, 5.025, 9.916], [5.857, 5.913, 10.95], [2.68, 0.043, 7.527], [1.785, 3.06, 7.826], [7.221, 2.867, 6.211], [5.093, 7.942, 13.163], [8.385, 7.807, 13.585], [1.906, 1.447, 7.759], [0.965, 8.608, 14.822], [5.068, 9.068, 12.022], [5.672, 4.278, 8.914], [9.027, 6.981, 16.45], [6.58, 9.034, 11.479], [3.459, 10.0, 8.873], [2.426, 1.422, 14.721], [0.466, 3.497, 6.901], [2.461, 7.602, 8.853], [2.616, 0.524, 16.082], [6.526, 1.433, 5.81], [9.285, 7.01, 12.539], [8.234, 2.994, 7.563], [7.462, 10.234, 10.804], [9.153, 5.465, 6.833], [8.727, 4.077, 11.804], [5.847, 1.14, 12.691], [6.089, 9.77, 7.044], [5.32, 2.62, 13.111], [5.234, 3.863, 14.182], [8.081, 5.749, 9.152], [10.205, 9.146, 11.016], [10.202, 4.047, 11.191], [5.876, 3.805, 6.424], [3.668, 9.819, 15.742], [9.42, 7.717, 11.073], [8.459, 5.607, 12.374], [1.305, 3.782, 10.993], [10.291, 7.312, 8.146], [7.688, 7.738, 7.622], [4.943, 3.433, 7.735], [10.372, 9.11, 18.852], [8.811, 6.591, 7.954], [9.366, 3.856, 6.681], [3.839, 0.305, 6.38], [3.93, 8.375, 11.002], [5.399, 0.698, 6.776], [1.633, 2.649, 12.218], [2.287, 5.017, 11.213], [4.628, 5.199, 13.504], [0.774, 9.159, 12.235], [9.612, 5.452, 16.539], [9.188, 3.092, 14.602], [5.242, 8.067, 8.834], [1.967, 4.001, 14.516], [0.607, 5.432, 17.25], [3.756, 8.474, 9.405], [8.5, 3.417, 5.292], [6.584, 8.789, 8.211], [5.859, 7.55, 15.54], [3.02, 6.557, 19.039], [1.533, 9.385, 7.231], [3.312, 3.668, 7.524], [7.314, 9.8, 9.26], [8.203, 2.349, 15.675], [0.505, 9.265, 9.624], [5.182, 1.82, 7.966], [1.186, 8.028, 13.368], [6.754, 1.109, 11.308], [1.556, 2.588, 13.896], [1.046, 8.33, 8.41], [9.046, 10.28, 11.159], [8.384, 9.64, 23.174], [4.886, 0.575, 24.701], [8.434, 9.879, 17.169], [4.901, 0.202, 18.517], [8.38, 9.056, 20.758], [4.686, 5.441, 19.39], [10.18, 3.941, 19.205], [4.871, 9.44, 21.062], [10.22, 2.538, 20.586], [10.132, 5.508, 22.893], [1.38, 4.388, 23.178], [3.134, 0.252, 22.89], [3.132, 5.499, 22.883], [10.08, 1.267, 18.922], [10.134, 0.257, 22.882], [6.982, 6.458, 19.529], [1.22, 5.423, 19.403], [6.634, 6.975, 24.275], [1.382, 0.574, 24.702], [3.201, 1.178, 17.513], [3.921, 8.006, 14.992], [1.379, 3.016, 24.652], [4.544, 3.464, 15.598], [6.791, 3.532, 19.09], [4.879, 3.017, 24.656], [8.374, 4.97, 19.432], [3.132, 2.973, 22.696], [6.732, 0.588, 19.456], [6.648, 2.313, 20.623], [8.381, 5.827, 24.708], [1.196, 10.494, 16.709], [1.421, 4.176, 21.054], [1.582, 1.645, 20.485], [4.611, 1.631, 20.024], [10.132, 8.23, 22.695], [6.633, 8.228, 22.692], [6.38, 8.228, 20.498], [10.134, 6.978, 24.28], [4.883, 5.826, 24.697], [4.821, 6.931, 20.767], [10.134, 2.981, 22.694], [8.355, 3.993, 21.138], [3.134, 6.972, 24.271], [3.133, 8.225, 22.687], [10.135, 1.724, 24.276], [6.635, 0.256, 22.884], [6.634, 1.722, 24.28], [3.134, 2.887, 20.581], [0.028, 2.217, 14.384], [8.384, 0.574, 24.702], [1.383, 9.639, 23.174], [3.134, 1.722, 24.28], [10.335, 8.106, 20.614], [4.856, 4.097, 21.001], [8.383, 8.269, 24.648], [3.132, 8.132, 20.508], [4.882, 8.267, 24.645], [8.385, 3.016, 24.65], [4.883, 4.384, 23.177], [6.634, 5.503, 22.886], [8.384, 4.391, 23.18], [8.298, 4.862, 17.385], [9.802, 6.439, 19.598], [3.272, 9.447, 18.987], [1.385, 8.268, 24.646], [4.884, 9.638, 23.174], [3.011, 4.084, 18.91], [8.64, 10.476, 19.139], [1.385, 5.826, 24.704], [6.024, 8.771, 18.546], [6.628, 2.977, 22.699], [1.426, 6.89, 20.832], [6.682, 6.466, 13.691], [9.58, 4.584, 15.171], [1.518, 0.193, 18.867], [0.281, 6.709, 13.057], [6.455, 3.486, 16.819], [7.289, 0.467, 15.756], [7.534, 3.849, 10.758], [6.844, 7.117, 17.301], [4.598, 0.079, 12.344], [1.404, 9.418, 21.011], [3.82, 6.159, 11.852], [3.085, 6.703, 16.058], [10.295, 8.806, 16.535], [6.648, 0.408, 13.851], [8.535, 3.149, 13.11], [5.439, 5.431, 17.565], [5.887, 1.22, 17.04], [6.679, 4.451, 14.725], [2.778, 4.684, 16.316], [8.502, 1.441, 20.854]]}, "structure_after_r2SCAN": {"cell_angstrom": [10.5, 10.5, 30.0], "elements": "O O Si O Si Si Si O O O O Si O O O O O O O Si O Si O Si O Si Si O O Si O Si O O O O O Si O O Si O Si Si O O Si O O O O Si Si O O O Si O Si O O O O O O O O Si O Si Si O Hf O O Hf O Hf O O Hf O Hf O O O O O Hf Hf O O Hf O O O O Hf O O Hf O O O O O O O Hf Hf O O O O Hf O Hf O Hf Hf O O Hf Hf Hf O O Hf O O Hf O Hf O O O O Hf O Hf O O O O Dy O Lu O Dy Lu O Lu O O Lu O Dy O O O O O Dy O", "tags": "01110001101101101001010101101101101111000100010111111011000110001001110122111111122221211221121121211211112212212122222112221121222221112211212111111111111111111111", "positions_angstrom": [[1.367, 3.552, 9.322], [2.763, 7.377, 13.163], [6.804, 4.964, 9.908], [5.964, 5.817, 11.024], [2.68, 0.043, 7.527], [1.785, 3.06, 7.826], [7.221, 2.867, 6.211], [5.133, 7.882, 13.145], [8.412, 7.68, 13.557], [1.906, 1.447, 7.759], [1.119, 8.395, 14.776], [5.088, 9.004, 12.004], [5.672, 4.278, 8.914], [9.078, 6.65, 16.303], [6.606, 8.981, 11.475], [3.459, 10.0, 8.873], [2.455, 1.126, 14.647], [0.466, 3.497, 6.901], [2.461, 7.602, 8.853], [2.644, 0.242, 16.015], [6.526, 1.433, 5.81], [9.31, 6.891, 12.498], [8.234, 2.994, 7.563], [7.48, 10.19, 10.804], [9.153, 5.465, 6.833], [8.767, 3.945, 11.763], [5.808, 1.102, 12.578], [6.089, 9.77, 7.044], [5.272, 2.592, 12.929], [5.238, 3.752, 14.086], [8.081, 5.749, 9.152], [10.212, 9.074, 11.014], [10.265, 3.935, 11.226], [5.876, 3.805, 6.424], [3.728, 9.546, 15.723], [9.439, 7.636, 11.05], [8.505, 5.473, 12.345], [1.352, 3.64, 10.999], [10.291, 7.312, 8.146], [7.688, 7.738, 7.622], [4.943, 3.433, 7.735], [10.426, 8.72, 18.731], [8.811, 6.591, 7.954], [9.366, 3.856, 6.681], [3.839, 0.305, 6.38], [3.948, 8.31, 10.99], [5.399, 0.698, 6.776], [1.692, 2.442, 12.143], [2.355, 4.846, 11.255], [4.601, 5.13, 13.514], [0.8, 9.046, 12.219], [9.66, 5.125, 16.415], [9.229, 2.79, 14.47], [5.242, 8.067, 8.834], [1.981, 3.7, 14.493], [0.634, 5.109, 17.16], [3.756, 8.474, 9.405], [8.5, 3.417, 5.292], [6.584, 8.789, 8.211], [5.86, 7.306, 15.48], [3.062, 6.175, 18.908], [1.533, 9.385, 7.231], [3.312, 3.668, 7.524], [7.314, 9.8, 9.26], [8.244, 2.037, 15.537], [0.505, 9.265, 9.624], [5.182, 1.82, 7.966], [1.238, 7.873, 13.29], [6.754, 1.073, 11.234], [1.6, 2.308, 13.816], [1.046, 8.33, 8.41], [9.056, 10.205, 11.196], [8.433, 9.206, 23.047], [4.935, 0.141, 24.574], [8.498, 9.519, 17.045], [4.948, -0.155, 18.358], [8.427, 8.658, 20.643], [4.736, 5.055, 19.265], [10.215, 3.55, 19.075], [4.918, 9.025, 20.945], [10.242, 2.143, 20.455], [10.18, 5.074, 22.765], [1.428, 3.955, 23.051], [3.183, -0.182, 22.762], [3.181, 5.065, 22.756], [10.109, 0.872, 18.817], [10.183, -0.177, 22.754], [7.033, 6.067, 19.428], [1.256, 5.037, 19.293], [6.683, 6.541, 24.147], [1.431, 0.14, 24.575], [3.233, 0.882, 17.451], [3.91, 7.742, 14.927], [1.428, 2.582, 24.525], [4.596, 3.214, 15.475], [6.842, 3.146, 18.928], [4.928, 2.583, 24.529], [8.41, 4.573, 19.298], [3.18, 2.539, 22.569], [6.77, 0.229, 19.307], [6.684, 1.94, 20.477], [8.43, 5.394, 24.581], [1.224, 10.206, 16.636], [1.463, 3.781, 20.932], [1.621, 1.265, 20.379], [4.65, 1.238, 19.898], [10.181, 7.797, 22.568], [6.682, 7.795, 22.564], [6.427, 7.826, 20.374], [10.182, 6.544, 24.153], [4.932, 5.392, 24.57], [4.862, 6.53, 20.638], [10.183, 2.547, 22.567], [8.389, 3.578, 21.004], [3.183, 6.538, 24.144], [3.182, 7.791, 22.56], [10.183, 1.29, 24.149], [6.684, -0.178, 22.757], [6.683, 1.288, 24.152], [3.177, 2.493, 20.442], [0.057, 1.908, 14.225], [8.433, 0.14, 24.575], [1.432, 9.205, 23.046], [3.182, 1.288, 24.153], [10.378, 7.708, 20.489], [4.913, 3.687, 20.872], [8.431, 7.835, 24.52], [3.181, 7.735, 20.366], [4.931, 7.833, 24.518], [8.434, 2.582, 24.522], [4.931, 3.95, 23.05], [6.683, 5.07, 22.759], [8.432, 3.957, 23.052], [8.344, 4.536, 17.254], [9.83, 6.042, 19.51], [3.337, 9.067, 18.855], [1.434, 7.834, 24.519], [4.933, 9.204, 23.046], [3.058, 3.711, 18.791], [8.662, 10.088, 19.022], [1.434, 5.393, 24.576], [6.108, 8.402, 18.435], [6.677, 2.543, 22.571], [1.472, 6.498, 20.705], [6.691, 6.328, 13.567], [9.654, 4.261, 15.054], [1.565, -0.188, 18.789], [0.304, 6.576, 13.001], [6.511, 3.15, 16.653], [7.336, 0.113, 15.602], [7.61, 3.755, 10.668], [6.901, 6.761, 17.163], [4.582, 0.019, 12.248], [1.456, 9.015, 20.883], [3.867, 6.043, 11.78], [3.072, 6.416, 15.962], [10.358, 8.464, 16.454], [6.599, 0.389, 13.754], [8.543, 2.944, 13.006], [5.477, 5.087, 17.442], [5.96, 0.888, 16.904], [6.702, 4.294, 14.609], [2.842, 4.389, 16.266], [8.528, 1.038, 20.739]]}, "notes_on_the_results": {"known_limit": "Where our DFT code holds a lanthanide's 4f shell in the core, it uses pslibrary's PAW files with an added f projector. That projector was set by agreement with VASP, so a repeat in VASP isn't wholly independent. "}, "run_times": ["melt and quench of 2 cells with the learned potential PET-MAD, 64 runs (164 atoms): 3,044 to 5,144 s each on 4 vCPUs (AMD EPYC).", "r²SCAN relaxation in our DFT code, 128 runs (164 atoms): 127 to 1,263 s each on 16 vCPUs (AMD EPYC, Intel Xeon).", "HSE06 single point in our DFT code, 4 runs (164 atoms): 567 to 900 s each on 16 vCPUs (AMD EPYC)."]}